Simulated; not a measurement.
{"formula": "Bi2Ir2O7", "space_group": "Fd-3m", "property": "dilute substitutional solute", "of": {"solute": "Si"}, "method": {"name": "r²SCAN supercell, relaxed in a fixed cell and corrected for its strain", "program": "dft", "known_error": "In pure non-magnetic metals, plain r²SCAN missed 22 measured heats of solution by 0.13 eV on average and up to 0.5, 32 changes of volume by 0.6 Å³ and up to 3.8, with transition metals' the worst, and 18 bindings with a vacancy by 0.07 eV and up to 0.2, and all three heats at saturation were 0.3 to 0.7 eV too high; no compound was checked."}, "notes": ["One atom of Si took the place of one of Bi or Ir or O in a supercell of 88 atoms that repeats every 10.3 Å, and the atoms were relaxed in the fixed cell. Each of four unlike sites was calculated.", "An element's sites are numbered in the order in which the structure lists them.", "The values leave out spin–orbit coupling."], "structure": {"origin_choice": 2, "cell": {"a": 10.333}, "sites": [["Bi", "16c", 0, 0, 0], ["Ir", "16d", 0.5, 0.5, 0.5], ["O", "8a", 0.125, 0.125, 0.125], ["O", "48f", 0.4191, 0.125, 0.125]], "relaxed_in": "r²SCAN", "starting_structure": "a calculated one from the Materials Project"}, "values": {"replaces": "Bi", "heat_of_solution_from_its_element_eV": -6.22, "chemical_potential_of_the_replaced_atom_for_that_heat_from_its_element_eV": -1.61, "heat_of_solution_at_saturation_eV": 0.88, "change_of_volume_Å3_per_solute_atom": -3.1}, "ground_state": {"method": "r²SCAN", "program": "dft", "energy_above_hull_meV_per_atom": 0, "magnetic_order": "none"}, "notes_on_the_results": {"notes": ["Its heat of solution on Bi is −6.22 eV, counted from Si (space group Fd-3m), so dissolving it gives off heat. That is for the growth of the host that favours the solute most, with a chemical potential, counted from the element at 0 K, of −1.61 eV for Bi, in equilibrium with O₂ gas at 1000 K and 1 bar and solid IrO₂ from the Materials Project. The heat would be −5.06 eV on Ir, 1.14 eV on O1 and 2.83 eV on O2, in the growth that favours each. So those differences needn't be site preferences. The Si prefers the site of Bi to that of Ir by 1.21 eV where the host is grown poorest in Bi, the site of Bi to that of Ir by 1.12 eV where it is poorest in Ir, and the site of Bi to that of Ir by 1.29 eV where it is poorest in O. At saturation the heat on Bi is 0.88 eV, with chemical potentials, counted from the elements at 0 K, of −6.61 eV for Si and −1.12 eV for Bi, in equilibrium with elemental Ir, solid IrO₂ from the Materials Project and solid Bi₄Si₃O₁₂ from the Materials Project. The higher the heat at saturation, the less dissolves.", "With the Si on Bi, relaxing moves the nearest atoms: 8 O by between 0.84 Å inwards and 0.25 Å outwards. The Si ends 0.93 Å off the site, and as nearest neighbours has 4 O at 1.61 to 1.69 Å. By the cell's stress and the host's bulk modulus, each atom of Si would shrink the crystal by 3.1 Å³, or 25% of a mean atom's volume. This state has no moments, and no run started with one on the solute.", "On Ir the Si would change the volume by −1.9 Å³, and has 6 O at 1.84 Å. On O1 it would change the volume by +13.5 Å³, ends 2.38 Å off the site, and has 3 O at 1.72 Å. On O2 it would change the volume by +15.8 Å³, and has 2 Ir at 2.12 Å.", "No site between the atoms was calculated. Each cell was relaxed again after the Si had been pushed 0.3 Å off its place, so that no symmetry could hold it. That lowered the cell's energy by 3.01 eV for the lone Si on Bi, 0.20 eV for the lone Si on Ir and 7.25 eV for the lone Si on O1, and the results above are for those forms. A lower form may still have been missed. Zero-point motion and the entropy of vibrations are left out."]}, "run_times": {"this_property": ["Choice of a supercell: 1 s on 16 vCPUs (AMD EPYC).", "r²SCAN single point (22 atoms, 8×8×8 k-mesh): 7 s on 16 vCPUs (AMD EPYC).", "r²SCAN single point, 16 runs: from 7 s (22 atoms, 8×8×8 k-mesh) to 7.8 min (88 atoms, 128 k-points) on 16 vCPUs (AMD EPYC), summing to 40 min.", "r²SCAN relaxation in a fixed cell, 15 runs (88 atoms, 3×3×3 k-mesh): from 31 s (6 steps) to 4.5 min (18 steps) on 16 vCPUs (AMD EPYC), summing to 30 min.", "Together these used 19 vCPU-hours.", "Its runs, timed or not, include those on the perfect crystal, but not any shared ones behind its elements' energies and its competing phases."]}}